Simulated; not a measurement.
{"formula": "CoRh2Pt3", "space_group": "P2_1/m", "property": "plasma frequency and Fermi velocity", "method": {"name": "r²SCAN", "program": "The DFT code and BoltzTraP2 26.3.1", "known_error": "In our tests on 28 metals, its plasma frequencies missed the measured ones by 13% in the median and were mostly too high, most of all in the magnets Fe and FeSn, at 1.7 and 2.6 times the measured."}, "notes": ["BoltzTraP2 interpolated the bands from 13973 irreducible k-points. The sums over the Fermi surface are at 300 K, without spin–orbit coupling. The plasma frequency is Drude's, unscreened. All electrons are taken to have one mean free path λ, which isn't calculated. Correlations that make electrons heavier are left out.", "These are the figures of the magnetic order that is given, and can change much with that order.", "The remaining notes are on the crystal's structure and ground state.", "r²SCAN puts the magnetic metals Cr, Fe and Co too low in energy beside many of their compounds, so one that has been made can seem unstable, most of all where that element is among its competing phases.", "The magnetic orders were compared without spin–orbit coupling, which is strong on Rh, and can change which is lowest.", "r²SCAN can give a metal moments that are too large, or that the real one lacks, and can choose the wrong order."], "values": {"plasma_frequency_eV": 4.87, "rms_fermi_velocity_1e5_m_per_s": 3.68, "resistivity_times_mean_free_path_1e-16_ohm_m2": 8.93, "lowest_plasma_frequency_eV": 4.47, "highest_plasma_frequency_eV": 5.31, "resistivity_times_mean_free_path_along_best_axis_1e-16_ohm_m2": 7.47, "resistivity_times_mean_free_path_along_worst_axis_1e-16_ohm_m2": 10.8, "spin_polarisation_of_current_percent": 7}, "structure": {"cell": {"a": 5.45, "b": 3.836, "c": 8.192, "beta": 90.65}, "sites": [["Co", "2e", 0.1278, 0.25, 0.2456], ["Rh", "2e", 0.1206, 0.25, 0.9207], ["Rh", "2e", 0.6253, 0.25, 0.5866], ["Pt", "2e", 0.1213, 0.25, 0.5819], ["Pt", "2e", 0.63, 0.25, 0.2523], ["Pt", "2e", 0.6328, 0.25, 0.911]], "relaxed_in": "r²SCAN", "starting_structure": "a calculated one from the Alexandria database"}, "ground_state": {"method": "r²SCAN", "program": "dft", "energy_above_hull_meV_per_atom": 24, "magnetic_order": "ferromagnetic"}, "notes_on_the_results": {"notes": ["The plasma frequency is 5.31 eV at 14° from the normal to the bc plane, 4.78 along b and 4.47 at 14° from c, with a root mean square of 4.87.", "The resistivity times λ is 7.47 × 10⁻¹⁶ Ω m² at 9° from the normal to the bc plane, 9.13 along b and 10.8 at 9° from c, with a harmonic mean of 8.93.", "The mean plasma frequency is 3.56 eV for the majority spin and 3.31 eV for the minority spin, which add in squares. In these sums the two spins have 0.47 and 0.48 states per eV and atom, with root-mean-square velocities of 3.83 and 3.52 × 10⁵ m/s. With one relaxation time, the current's spin polarisation is 7%, in favour of the majority spin."]}, "run_times": {"this_property": ["r²SCAN single point with band energies, 83 runs (12 atoms, 528 k-points, spin-polarised): from 35 s (bands at 293 k-points) to 1.9 min (bands at 312 k-points) on 16 vCPUs, summing to 70 min.", "BoltzTraP2, band interpolation and Boltzmann transport, 4 runs (12 atoms, 29 bands): from 10 s (121 irreducible k-points) to 43 s (2,350 irreducible k-points) on 4 vCPUs (AMD EPYC), summing to 86 s.", "BoltzTraP2, band interpolation and Boltzmann transport, 2 runs (12 atoms, 29 bands): 4.1 min (6,562 irreducible k-points) and 9.6 min (13,973 irreducible k-points) on 32 vCPUs (AMD EPYC).", "Together these used 26 vCPU-hours."]}}